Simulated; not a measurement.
{"step": "ZrBr4* + H* → ZrBr3* + HBr*", "face": "D0₂₃-ZrAl₃(110)", "about": "Part of a network of reactions for the thermal atomic layer deposition of ZrAl3 on itself. The slab was cut from the crystal at rev-vdW-DF2's lattice (a = 4.007, c = 17.296 Å), and is 8.6 Å thick, with its lowest 57% of atoms held and Al outermost. In rev-vdW-DF2 it had the lowest surface energy of 26 endings of 5 low-index faces that aren't polar, each in its smallest cell, at chemical potentials midway between those of the film's equilibria with its two neighbouring solids. In rev-vdW-DF2's tests of this slab with Cl, CO and an adatom, a finer k-mesh than the energies' moved an energy of adsorption by up to 0.03 eV (1.9%), a wider cell (where the site was the same) by 0.01 eV (0.7%), and more held layers by 0.05 eV (3.6%), where the percentages are of those energies' mean size. The film is taken to be this form of the crystal, though it may grow in another, or be amorphous.", "method": "Plane-wave PAW DFT in our DFT code. rev-vdW-DF2 made the structures and vibrations, from starts that learned potentials proposed, and r²SCAN+rVV10, optB88-vdW and RPBE are single points on those structures. optB88-vdW is close kin to rev-vdW-DF2, so their agreement shows little, and RPBE has no dispersion, so it binds large fragments too weakly. A star marks what is adsorbed. Each fragment is alone in its cell on a clean face, where a film that grows is crowded and rough. Energies are electronic, with no zero-point energy unless they say so. The slab is Al66Zr18, with its lowest 48 atoms held, in a cell of 1.47 nm² by 25 Å, with a dipole correction. Its k-mesh is 2×2 shifted for structures and 3×3 shifted for energies, which are extrapolated from a Gaussian smearing of 0.2 eV. Each energy had a search for lower electronic states. rev-vdW-DF2's also tested for a magnet, and the other methods have spin only where it found one. Wavenumbers are with the slab held still, so by the reduced mass the stretch of a bond to one of its atoms is too low, by up to about half where that atom is much the lighter. Reactants and products are each at their lowest found, and apart, from runs that aren't among those timed here. For a metal complex that any cycle doses, a whole silane, H2, O2, O3 and N2O, that is only among the forms in which it lands from the gas. Atoms count as bonded within 1.22 times the sum of their covalent radii plus 0.1 Å, and hollows of different stacking aren't told apart.", "search": "The learned potential PET-MAD began 18 scans and 40 guesses with the bonds half made, and refined the lowest, which it also tried at 24 other places. Another learned potential climbed from 32 copies of the lowest tops. DFT tried 1 of the lowest paths, and a lower one may exist. Moves between sites and conformers are taken to be faster than the step. One calculator jumped between all these structures, which is the likely cause of any warning on its trajectory's energy.", "known_errors": ["Against 15 barriers of small molecules on Ru, Rh, Ir and NiAl, derived from measurements (three are those of functionals that match molecular beams, one of them RPBE), the mean absolute error was 0.41 eV (46% of the mean size) in rev-vdW-DF2, 0.50 (55%) in r²SCAN+rVV10, 0.35 (39%) in optB88-vdW and 0.16 (18%) in RPBE. On average rev-vdW-DF2 put the 7 from the gas 0.56 eV (77%) too low, the 5 splittings on the surface 0.29 eV (31%) too low and the 3 recombinations 0.28 eV (22%) too high. In rev-vdW-DF2, 29 differences between them of over 0.2 eV (0.87 on average) were 58% off, and 86% had the right sign. So rev-vdW-DF2 missed our pass mark (0.2 eV and 25%, with differences under 50% off and 85% right in sign). RPBE met it. Trends between faces are barely tested. No measured case had a halogen, a precursor or a large ligand, or was on Mo or a silicide.", "In all 26 whole reactions that were checked against tabulated enthalpies (of metal halides, carbonyls and RuO₄), all four methods put the way from the gaseous precursor to the film too far uphill, by a mean 1.6 to 1.9 eV a molecule (47% to 57% of the mean size). Their spread doesn't show this error, and how it's shared among the steps is unknown.", "A random 162 steps were searched again on PET-MAD alone, about three times as hard and from another seed. In rev-vdW-DF2 its top was over 0.1 eV lower (about 14% of a typical barrier) in 24, and that much higher in 11. Only 10 of the lower ones were converged saddles that lead to the products, and those were at most 0.5 eV lower.", "As a test of the program alone, VASP made r²SCAN+rVV10 single points on the same structures for 1099 steps of smaller fragments without spin. Its barriers differed from our DFT code's by a mean 0.004 eV (0.6% of their mean size), and by at most 0.03."], "outcome": "On the lowest proposed path DFT couldn't converge this step's saddle, so the barrier is only an estimate, which may be too high or too low. The top is no stationary point: DFT relaxed it with its reacting coordinates held where PET-MAD's path was highest, and with springs on any other bond within the adsorbate that was about to part. Its distances from the slab were held too, as a first relaxation slid away from that point or was otherwise unsound. ", "reaction_energy_eV": {"rev-vdW-DF2": 2.23, "r²SCAN+rVV10": 2.46, "optB88-vdW": 2.27, "RPBE": 1.99, "range": "0.47 eV, 21% of their mean size (0.23 eV without RPBE)", "signs": "agree"}, "in_rev-vdW-DF2": {"apart": {"ZrBr4*": "Zr to 4 Al and 1 Zr; Br to 1 Al (×4)", "H*": "H to 2 Al", "ZrBr3*": "Zr to 4 Al and 1 Zr; Br to 1 Al (×3)", "HBr*": "no bond to the slab"}, "at_the_top": {"bonds_to_the_slab_Å": {"Zr1–Al(s)": [2.77, 2.88, 2.93, 3.0, 3.07], "Br2–Al(s)": [2.9], "Br3–Al(s)": [2.59], "Br4–Al(s)": [2.72], "Br5–Al(s)": [2.54]}, "own_bonds_Å": {"Zr1–Br3": 2.69, "Zr1–Br4": 2.63, "Zr1–Br5": 2.78, "Br2–H6": 1.45}, "bader_charge_e": -0.89, "bader_charges_e": {"Zr1": 1.31, "Br2": -0.22, "Br3": -0.71, "Br4": -0.67, "Br5": -0.72, "H6": 0.12}, "work_function_eV": {"clean": 4.21, "with_it": 4.51}, "largest_move_of_a_slab_atom_Å": 0.3, "wavenumbers_cm-1": "226i 54i 27 34 37 45 51 61 65 85 98 100 127 143 169 205 221 2115", "structure_Å": "Zr1 0.00 0.00 1.36; Br2 1.28 4.46 2.64; Br3 -2.48 0.25 2.37; Br4 2.27 0.52 2.57; Br5 0.15 -2.44 2.68; H6 0.68 3.21 2.20; Al(s) 0.02 0.01 -1.41; Al(s) 0.55 -2.56 0.17; Al(s) 2.59 -0.46 0.06; Al(s) -0.55 2.52 -0.18; Al(s) -2.58 0.54 -0.20; Al(s) 1.47 4.61 -0.25"}}, "run_times": ["a search for a fragment's poses with the learned potential PET-MAD (89 atoms): 825 s on 16 vCPUs (Intel Xeon).", "a search for a step's saddles with the learned potential PET-MAD (90 atoms): 1,647 s on 16 vCPUs (AMD EPYC).", "rev-vdW-DF2 search for a saddle and its ends in our DFT code, with the learned potential PET-MAD choosing the steps (90 atoms): 2,191 s on 16 vCPUs (AMD EPYC).", "rev-vdW-DF2 relaxation of a slab in our DFT code (84 atoms): 34 s on 16 vCPUs (Intel Xeon).", "rev-vdW-DF2 single point on a slab in our DFT code, with a search for lower electronic states, 3 runs (84 to 90 atoms): 63 to 272 s each on 16 vCPUs (AMD EPYC, Intel Xeon).", "r²SCAN+rVV10 single point on a slab in our DFT code, with a search for lower electronic states, 2 runs (84 to 90 atoms): 99 to 143 s each on 16 vCPUs (AMD EPYC, Intel Xeon).", "optB88-vdW single point on a slab in our DFT code, with a search for lower electronic states, 2 runs (84 to 90 atoms): 45 to 56 s each on 16 vCPUs (AMD EPYC).", "RPBE single point on a slab in our DFT code, with a search for lower electronic states, 2 runs (84 to 90 atoms): 29 to 31 s each on 16 vCPUs (AMD EPYC).", "searches for saddles and their ends with a learned potential, and not DFT (90 atoms): 10 s on one shared H100.", "rev-vdW-DF2 relaxation of a held top in our DFT code, with the learned potential PET-MAD choosing the steps (90 atoms): 115 s on 16 vCPUs (Intel Xeon).", "rev-vdW-DF2 force constants of an adsorbate by finite differences in our DFT code (90 atoms): 368 s on 16 vCPUs (AMD EPYC)."]}